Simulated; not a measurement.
{"material": "amorphous Be₀.₅Si₀.₅O₁.₂₉N₀.₁₄ on Si", "family": "amorphous insulators on silicon, germanium and other cubic channels", "design": {"channel": "Si", "host": "Be", "guest": "Si", "share": 0.5, "nitrogen": 0.1}, "what": "one cell of amorphous Be₀.₅Si₀.₅O₁.₂₉N₀.₁₄", "formula": "Be27N8O69Si27", "method": "Quenched from the melt with the learned potential PET-MAD, which also gave the vibrations, and relaxed with its cell in r²SCAN (our DFT code). The gap with vibrations is from one snapshot, so its difference from the gap at rest is noisy. A gap is at Γ. It passes over one filled level for every 20 anions, and up to as many empty ones that are spread over fewer than ten atoms. The optical permittivity is from r²SCAN in VASP.", "check_against_measurements": {"summary": "This method failed its check, against internal photoemission from one group on 12 channels and photoemission from seven groups on silicon. Between channels, a change in the insulator's conduction edge over the channel's valence edge was 0.68 eV off (root mean square), where 0.5 was allowed and predicting no change gives 0.70. A change of insulator was 0.69 eV off for electrons, against 0.64, and 0.87 for holes, against 0.92. Without silica, both were about twice as far off as predicting no change. Against internal photoemission, the conduction edges of insulators other than silica lay 0.5 eV too low on silicon, on average, and 0.5 eV too high on germanium. Barriers for holes were 0.7 eV too high on average, and Al₂O₃'s and HfO₂'s on silicon 0.9 to 2.3 eV too high. Nine of the alloy channels weren't compared, SiGe among them. The channel's gap, which the barrier for electrons subtracts, is unchecked, as are the density, the permittivity and the bonds.", "properties": {}}, "caveats": ["By our own rule, a cell is partly crystallised if its cations' strongest Bragg peak is over half a perfect crystal's. Glassy ones have 0.15 to 0.4 of it, and some lie between.", "The hybrid's gaps of these glasses can miss those of real films by about 2 eV either way. Silica's is 9.9 eV against a measured 8.9 (Afanas'ev and Stesmans, 2000)."], "quench_ps": 13.8, "partly_crystallised": false, "density_g_cm3": 2.122, "optical_permittivity_zz": 2.255, "gap_ev": {"r2scan": 5.171, "hse06": 6.118, "dielectric_dependent_pbe0": 8.666, "dielectric_dependent_pbe0_with_vibrations": 8.697}, "cations": {"Be": {"anions_around": 3.333, "median_bond_angstrom": 1.624}, "Si": {"anions_around": 4.0, "median_bond_angstrom": 1.637}}, "largest_force_left_ev_angstrom": 0.051, "structure_from_learned_potential": {"lattice_angstrom": [[12.043, 0.0, 0.0], [0.0, 12.043, 0.0], [0.0, 0.0, 12.043]], "sites_fractional": [["Be", 0.7568, 0.3483, 0.8248], ["Be", 0.3159, 0.8813, 0.6308], ["Si", 0.9258, 0.6369, 0.3444], ["O", 0.3393, 0.5827, 0.6316], ["O", 0.1057, 0.439, 0.5557], ["Be", 0.3099, 0.5515, 0.1621], ["Si", 0.0433, 0.499, 0.6584], ["Be", 0.8003, 0.0044, 0.7321], ["Si", 0.5665, 0.0149, 0.1053], ["O", 0.197, 0.2544, 0.9547], ["O", 0.8026, 0.6441, 0.0011], ["Be", 0.7482, 0.6112, 0.7498], ["O", 0.2562, 0.6518, 0.9362], ["N", 0.4822, 0.2042, 0.7223], ["O", 0.2846, 0.4737, 0.8193], ["N", 0.8109, 0.5836, 0.4128], ["O", 0.5434, 0.9008, 0.1804], ["O", 0.8427, 0.739, 0.5448], ["Si", 0.4922, 0.6376, 0.2783], ["O", 0.2108, 0.9076, 0.544], ["Be", 0.2527, 0.7713, 0.854], ["O", 0.2433, 0.0559, 0.0512], ["Si", 0.627, 0.4513, 0.1863], ["O", 0.1423, 0.8367, 0.0549], ["O", 0.7098, 0.8215, 0.881], ["Be", 0.1485, 0.487, 0.8239], ["O", 0.8568, 0.2888, 0.7714], ["O", 0.5545, 0.3408, 0.2061], ["O", 0.4964, 0.7374, 0.3635], ["Si", 0.3578, 0.1417, 0.7196], ["O", 0.8355, 0.9045, 0.6754], ["O", 0.6134, 0.5063, 0.0606], ["O", 0.0514, 0.4104, 0.7612], ["Be", 0.82, 0.1705, 0.7659], ["O", 0.0953, 0.0643, 0.896], ["O", 0.0301, 0.6563, 0.0176], ["Si", 0.1337, 0.0989, 0.3746], ["Si", 0.8818, 0.4552, 0.1949], ["O", 0.3035, 0.7798, 0.729], ["O", 0.7556, 0.4165, 0.1989], ["Be", 0.4069, 0.3427, 0.0347], ["Be", 0.2847, 0.6425, 0.3632], ["O", 0.2337, 0.5609, 0.4353], ["O", 0.3044, 0.8871, 0.908], ["Si", 0.6021, 0.8883, 0.9231], ["Be", 0.3725, 0.0821, 0.3586], ["O", 0.4932, 0.6804, 0.1447], ["O", 0.0567, 0.1789, 0.2942], ["O", 0.8995, 0.5913, 0.214], ["Be", 0.987, 0.3014, 0.7913], ["Si", 0.5048, 0.2156, 0.2089], ["Be", 0.227, 0.7522, 0.1172], ["O", 0.5168, 0.9472, 0.8352], ["Be", 0.7156, 0.5339, 0.9598], ["Si", 0.0916, 0.9826, 0.5596], ["Be", 0.9158, 0.6052, 0.0626], ["O", 0.4005, 0.2311, 0.1164], ["Be", 0.6973, 0.5691, 0.3628], ["O", 0.602, 0.1312, 0.16], ["O", 0.9893, 0.312, 0.9394], ["Si", 0.0298, 0.0773, 0.7795], ["O", 0.9281, 0.5423, 0.6109], ["O", 0.3667, 0.9493, 0.3937], ["Be", 0.0812, 0.7133, 0.7451], ["O", 0.846, 0.6792, 0.7928], ["O", 0.333, 0.8308, 0.1182], ["Si", 0.333, 0.5385, 0.931], ["O", 0.3669, 0.5834, 0.2758], ["Be", 0.1407, 0.1882, 0.619], ["Be", 0.494, 0.556, 0.0396], ["O", 0.2082, 0.6273, 0.1387], ["Si", 0.1063, 0.3419, 0.0032], ["Be", 0.0136, 0.8698, 0.3816], ["O", 0.7831, 0.426, 0.9218], ["O", 0.1376, 0.4705, 0.9652], ["O", 0.6532, 0.9808, 0.0077], ["Si", 0.3828, 0.9727, 0.8367], ["O", 0.2624, 0.1975, 0.6492], ["N", 0.4887, 0.4499, 0.7372], ["O", 0.0771, 0.9854, 0.6943], ["O", 0.9613, 0.7643, 0.3381], ["Si", 0.05, 0.7829, 0.9689], ["O", 0.9226, 0.8239, 0.9492], ["O", 0.259, 0.1311, 0.3497], ["O", 0.1116, 0.5892, 0.7368], ["O", 0.5076, 0.6815, 0.7215], ["O", 0.7207, 0.577, 0.6326], ["O", 0.9469, 0.3665, 0.2672], ["Si", 0.0692, 0.3083, 0.2632], ["Be", 0.4154, 0.8136, 0.4254], ["O", 0.3633, 0.9922, 0.6966], ["O", 0.4626, 0.5876, 0.9112], ["Si", 0.5088, 0.3239, 0.8], ["Si", 0.8191, 0.7441, 0.9052], ["Si", 0.24, 0.8968, 0.4026], ["O", 0.0559, 0.1997, 0.7276], ["O", 0.8973, 0.0704, 0.798], ["O", 0.4467, 0.0275, 0.0484], ["Si", 0.1293, 0.4849, 0.4301], ["Si", 0.8225, 0.6064, 0.553], ["O", 0.0267, 0.5592, 0.385], ["O", 0.6448, 0.2945, 0.7995], ["O", 0.9829, 0.9084, 0.5094], ["O", 0.9261, 0.4687, 0.0684], ["O", 0.1453, 0.3769, 0.349], ["O", 0.5181, 0.8048, 0.9866], ["N", 0.3688, 0.4811, 0.0593], ["Si", 0.3902, 0.7014, 0.6544], ["Si", 0.5357, 0.5688, 0.7913], ["O", 0.7167, 0.1031, 0.727], ["Be", 0.148, 0.5933, 0.0251], ["Be", 0.8946, 0.3958, 0.9681], ["O", 0.2757, 0.7705, 0.3744], ["N", 0.326, 0.1037, 0.8567], ["Si", 0.917, 0.8273, 0.6084], ["O", 0.1162, 0.7799, 0.8515], ["N", 0.5985, 0.5468, 0.2867], ["Be", 0.3612, 0.1129, 0.0745], ["O", 0.4608, 0.3244, 0.9244], ["Be", 0.3616, 0.4871, 0.7087], ["Be", 0.614, 0.1775, 0.7355], ["Si", 0.4683, 0.8112, 0.1109], ["O", 0.111, 0.3282, 0.136], ["N", 0.0975, 0.113, 0.5128], ["Be", 0.257, 0.9177, 0.0338], ["N", 0.1216, 0.9529, 0.3507], ["O", 0.4665, 0.1569, 0.3194], ["O", 0.0243, 0.7693, 0.655], ["O", 0.4019, 0.7992, 0.5589], ["O", 0.6606, 0.5762, 0.842], ["Si", 0.2112, 0.1211, 0.9353]]}, "structure_after_r2scan": {"lattice_angstrom": [[12.107, -0.074, -0.051], [-0.074, 11.775, 0.105], [-0.051, 0.105, 12.173]], "sites_fractional": [["Be", 0.7568, 0.3479, 0.828], ["Be", 0.3151, 0.8833, 0.6305], ["Si", 0.9267, 0.632, 0.3476], ["O", 0.3402, 0.581, 0.6325], ["O", 0.1055, 0.4318, 0.559], ["Be", 0.3113, 0.5491, 0.1615], ["Si", 0.0469, 0.4974, 0.6587], ["Be", 0.7974, 0.0016, 0.7299], ["Si", 0.5676, 0.0208, 0.1017], ["O", 0.1945, 0.2548, 0.9551], ["O", 0.8042, 0.6478, 0.0002], ["Be", 0.7485, 0.6116, 0.7507], ["O", 0.2558, 0.6523, 0.9351], ["N", 0.4822, 0.2049, 0.724], ["O", 0.2855, 0.4725, 0.8217], ["N", 0.8137, 0.5741, 0.4165], ["O", 0.5455, 0.9039, 0.1773], ["O", 0.8401, 0.7356, 0.5429], ["Si", 0.4922, 0.6388, 0.279], ["O", 0.2095, 0.9043, 0.5455], ["Be", 0.2532, 0.7708, 0.8526], ["O", 0.2451, 0.0542, 0.047], ["Si", 0.6276, 0.4556, 0.1865], ["O", 0.1451, 0.8376, 0.0508], ["O", 0.7126, 0.8306, 0.8801], ["Be", 0.1502, 0.4874, 0.8246], ["O", 0.8556, 0.2886, 0.7755], ["O", 0.549, 0.3466, 0.2071], ["O", 0.4943, 0.7392, 0.3636], ["Si", 0.3557, 0.1465, 0.7175], ["O", 0.8306, 0.9058, 0.6661], ["O", 0.6142, 0.5106, 0.0607], ["O", 0.0523, 0.4104, 0.7649], ["Be", 0.8184, 0.1679, 0.7685], ["O", 0.0949, 0.0611, 0.8929], ["O", 0.0308, 0.6566, 0.0147], ["Si", 0.1351, 0.0984, 0.3751], ["Si", 0.8799, 0.453, 0.1953], ["O", 0.3033, 0.7793, 0.7286], ["O", 0.7534, 0.415, 0.1994], ["Be", 0.4088, 0.3436, 0.0354], ["Be", 0.2873, 0.635, 0.3645], ["O", 0.2387, 0.5482, 0.4357], ["O", 0.3075, 0.8857, 0.9064], ["Si", 0.6039, 0.8945, 0.9218], ["Be", 0.3704, 0.0826, 0.3587], ["O", 0.4922, 0.6807, 0.1452], ["O", 0.0542, 0.1709, 0.2909], ["O", 0.9001, 0.5896, 0.2182], ["Be", 0.9853, 0.3004, 0.7937], ["Si", 0.5026, 0.2173, 0.2096], ["Be", 0.2276, 0.7526, 0.1176], ["O", 0.5167, 0.9516, 0.8341], ["Be", 0.7157, 0.5361, 0.9603], ["Si", 0.0919, 0.9819, 0.5597], ["Be", 0.9168, 0.6059, 0.0581], ["O", 0.3981, 0.2313, 0.1182], ["Be", 0.6994, 0.5675, 0.3648], ["O", 0.601, 0.1382, 0.1582], ["O", 0.9869, 0.3097, 0.9426], ["Si", 0.0291, 0.0747, 0.777], ["O", 0.9314, 0.5394, 0.6125], ["O", 0.364, 0.9482, 0.3951], ["Be", 0.0831, 0.7163, 0.7427], ["O", 0.8444, 0.6839, 0.7929], ["O", 0.3354, 0.8314, 0.1148], ["Si", 0.3335, 0.5387, 0.9317], ["O", 0.3679, 0.5805, 0.2756], ["Be", 0.1399, 0.1939, 0.6168], ["Be", 0.4945, 0.5594, 0.0401], ["O", 0.2092, 0.6247, 0.1371], ["Si", 0.1044, 0.3403, 0.0046], ["Be", 0.0125, 0.8695, 0.3838], ["O", 0.783, 0.4268, 0.9233], ["O", 0.137, 0.4709, 0.9645], ["O", 0.6535, 0.9894, 0.0053], ["Si", 0.3833, 0.9752, 0.8347], ["O", 0.261, 0.2065, 0.6495], ["N", 0.4888, 0.4516, 0.7417], ["O", 0.0776, 0.9844, 0.6928], ["O", 0.9594, 0.7633, 0.3407], ["Si", 0.0519, 0.7859, 0.9646], ["O", 0.9261, 0.8302, 0.9449], ["O", 0.2589, 0.1348, 0.3483], ["O", 0.1171, 0.5909, 0.733], ["O", 0.5077, 0.6866, 0.7224], ["O", 0.7248, 0.5686, 0.6365], ["O", 0.9436, 0.3593, 0.2647], ["Si", 0.0658, 0.3037, 0.2615], ["Be", 0.4161, 0.8154, 0.4273], ["O", 0.3619, 0.9953, 0.6956], ["O", 0.4623, 0.5913, 0.9118], ["Si", 0.5094, 0.3232, 0.8041], ["Si", 0.8204, 0.7498, 0.9034], ["Si", 0.2382, 0.8919, 0.4056], ["O", 0.0533, 0.2008, 0.7253], ["O", 0.897, 0.0654, 0.7957], ["O", 0.4484, 0.0311, 0.0437], ["Si", 0.1295, 0.4773, 0.4329], ["Si", 0.8237, 0.5995, 0.5548], ["O", 0.0297, 0.5567, 0.3889], ["O", 0.6443, 0.2939, 0.8039], ["O", 0.9818, 0.9096, 0.5083], ["O", 0.9238, 0.4682, 0.0698], ["O", 0.139, 0.3691, 0.3517], ["O", 0.5231, 0.8064, 0.987], ["N", 0.3702, 0.4814, 0.059], ["Si", 0.3903, 0.7025, 0.6556], ["Si", 0.5352, 0.5726, 0.7949], ["O", 0.7145, 0.1012, 0.7303], ["Be", 0.1492, 0.5934, 0.0236], ["Be", 0.8931, 0.394, 0.9707], ["O", 0.2729, 0.7641, 0.378], ["N", 0.3226, 0.106, 0.8526], ["Si", 0.9134, 0.8273, 0.6051], ["O", 0.1171, 0.7823, 0.8488], ["N", 0.6012, 0.5511, 0.286], ["Be", 0.3611, 0.1133, 0.0722], ["O", 0.4624, 0.3211, 0.9273], ["Be", 0.362, 0.4848, 0.7123], ["Be", 0.6134, 0.1774, 0.7384], ["Si", 0.47, 0.8135, 0.1081], ["O", 0.1097, 0.3278, 0.1366], ["N", 0.1011, 0.1152, 0.5115], ["Be", 0.2603, 0.9166, 0.029], ["N", 0.1225, 0.9503, 0.3537], ["O", 0.4676, 0.154, 0.3189], ["O", 0.019, 0.7697, 0.6559], ["O", 0.4015, 0.8018, 0.5594], ["O", 0.6602, 0.5808, 0.8435], ["Si", 0.2103, 0.1206, 0.9319]]}, "run_times": ["r²SCAN and HSE06 on the channel's crystal in our DFT code (8 atoms): 26 s on 16 vCPUs (Intel Xeon).", "melt, quench and vibrations of the glass with PET-MAD, 6 runs (131 atoms): 1,897 to 3,023 s each on 4 vCPUs (AMD EPYC, Intel Xeon).", "r²SCAN relaxation of the glass in our DFT code, 6 runs (131 atoms): 101 to 487 s each on 16 vCPUs (AMD EPYC, Intel Xeon).", "levels of the glass in our DFT code, once with HSE06 and twice with dielectric-dependent PBE0, 6 runs (131 atoms): 268 to 465 s each on 16 vCPUs (AMD EPYC, Intel Xeon).", "melt and quench of the insulator on the channel with PET-MAD, 10 runs (249 atoms): 627 to 3,431 s each on 16 vCPUs (AMD EPYC, Intel Xeon).", "r²SCAN relaxation of the stack in our DFT code, 10 runs (249 atoms): 78 to 271 s each on 16 vCPUs (AMD EPYC, Intel Xeon)."]}